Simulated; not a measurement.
{"formula": "RbV2AsO8", "space_group": "P-3", "property": "effective masses", "method": {"name": "r²SCAN without spin–orbit coupling or phonons, as the bare bands' conductivity masses, averaged over each edge's carriers at 300 K", "program": "The DFT code and BoltzTraP2 26.3.1"}, "notes": ["A carrier's mass is the harmonic mean over directions.", "The distance to the next band is the least at one k-point, among the states within 0.1 eV of the edge.", "Coordinates of k are in the reciprocal axes of the conventional cell.", "The remaining notes are on the crystal's structure and ground state.", "In a chromate or an alkali metal's vanadate, the gap in r²SCAN can be too wide, as four were by 15 to 23% in our tests."], "caution": "Some of these results are doubtful; see the notes after them.", "values": {"electron_mass_mₑ": 3.4, "electron_masses_by_direction_mₑ": {"in the ab plane": 2.4, "along c": 16}, "electron_density_of_states_mass_mₑ": 5.6, "effective_density_of_conduction_states_at_300_K_per_cm3": 3.3e+20, "conduction_bottom_at": "near k = (0.65, −0.34, 0.32)", "distance_to_the_next_conduction_band_eV": 0.56, "hole_mass_mₑ": 6.5, "hole_masses_by_direction_mₑ": {"in the ab plane": 8.7, "along c": 4.3}, "hole_density_of_states_mass_mₑ": 20, "effective_density_of_valence_states_at_300_K_per_cm3": 2.2e+21, "valence_top_at": "M", "distance_to_the_next_valence_band_eV": 0.0}, "structure": {"cell": {"a": 5.12, "c": 7.9}, "sites": [["Rb", "1a", 0, 0, 0], ["V", "2d", "1/3", "2/3", 0.301], ["As", "1b", 0, 0, 0.5], ["O", "2d", "1/3", "2/3", 0.097], ["O", "6g", 0.0502, 0.308, 0.364]], "relaxed_in": "r²SCAN", "starting_structure": "a calculated one from the Alexandria database"}, "ground_state": {"method": "r²SCAN", "program": "dft", "energy_above_hull_meV_per_atom": 11, "magnetic_order": "none"}, "notes_on_the_results": {"on_the_method": {"known_error": "We have no test on bands as narrow as its electrons' and holes', whose masses depend strongly on the functional, and whose real carriers often hop as small polarons."}}, "run_times": {"this_property": ["r²SCAN single point with band energies, 3 runs (12 atoms, 75 k-points): from 6 s (bands at 1 k-point) to 16 s (bands at 68 k-points) on 4 vCPUs (Intel Xeon), summing to 31 s.", "r²SCAN single point with band energies, 3 runs (12 atoms, 75 k-points): from 5 s (bands at 320 k-points) to 25 s (bands at 295 k-points) on 16 vCPUs, summing to 39 s.", "BoltzTraP2, band interpolation and Boltzmann transport (12 atoms, 6 bands, 354 irreducible k-points): 7 s on 4 vCPUs (AMD EPYC).", "Together these used 13 vCPU-minutes."]}}